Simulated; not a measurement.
{"formula": "ThRhH6", "space_group": "R-3m", "property": "optical response and colour of a metal", "method": {"name": "r²SCAN", "program": "dft", "known_error": "In our tests on 21 metals, its reflectance near 633 nm missed the measured one by 4 percentage points in the median, but by 19 to 28 in copper, TiN and AuAl₂, and in an earlier test by 38 in VN."}, "notes": ["The spectrum is that of independent particles, without local fields or spin–orbit coupling. The free electrons' damping isn't calculated, but taken as 0.1 eV. The transitions between bands are smeared by 0.1 eV, and their lifetimes, which would smooth peaks and dips, are left out.", "A reflectance is a flat surface's at normal incidence, and the colour is that of its mirror reflection in daylight. They and ε are means over polarisations. The film is free-standing and has that mean ε, and the sunlight is AM1.5G. The sphere is far smaller than the wavelength, and a value for a range is a mean over photon energy. The dip is the lowest clear local minimum from 390 to 750 nm, and its place is only rough.", "The lowest plasmon is taken as the first energy at which ε₁ rises through zero with an ε₂ under 2, or under 5 if that zero is sharp. The strongest peak of energy loss can lie far higher. Over 8 eV ε₁ often grazes zero, so the plasmon can be many eV wide, and another zero could have counted. Its energy hasn't been tested against measurement."], "values": {"unscreened_plasma_energy_of_free_electrons_eV": 3.56, "least_unscreened_plasma_energy_over_polarisations_eV": 3.31, "polarisation_of_plasmon_and_onset": "across c", "lowest_plasmon_eV": 15.3, "interband_onset_eV": 0.32, "reflectance_percent": {"450 nm": 16, "550 nm": 18, "633 nm": 17, "650 nm": 17}, "permittivity_at_633_nm": {"ε1": 3.3, "ε2": 3.0}, "dip_in_reflectance": {"wavelength_nm": 700, "reflectance_percent": 15}, "interband_ε2": {"0.5 eV": 5.5, "0.75 eV": 15, "1 eV": 12, "1.25 eV": 4.3, "1.5 eV": 2.7, "2 eV": 2.8, "3 eV": 1.6, "5 eV": 10}, "colour_CIELAB": {"L*": 49, "a*": 0, "b*": 2, "C*": 2}, "sunlight_absorbed_by_an_opaque_piece_percent": 66, "daylight_through_a_10_nm_film_percent": 73, "width_of_hyperbolic_range_eV": 0.0, "absorption_of_a_small_sphere_in_water_um2_per_um3": {"400 to 700 nm": 9.4, "700 to 1350 nm": 19}, "mean_interband_ε2_from_800_to_2500_nm": 8.6}, "structure": {"cell": {"a": 4.497, "c": 11.879}, "sites": [["Th", "3a", 0, 0, 0], ["Rh", "3b", 0, 0, 0.5], ["H", "18h", 0.1549, 0.8451, 0.2447]], "relaxed_in": "r²SCAN", "starting_structure": "a calculated one from the Alexandria database"}, "ground_state": {"method": "r²SCAN", "program": "dft", "energy_above_hull_meV_per_atom": 0, "magnetic_order": "none"}, "notes_on_the_results": {"notes": ["The free electrons' plasma energy is 3.56 eV (3.7 across c and 3.3 along c). The plasmon is given for light polarised across c, where the crystal conducts best. That polarisation's ε₁ first rises through zero at 1.55 eV, but with an ε₂ of 3.2 that is too damped to count as a plasmon. With such a loss a zero counts only if its width is under a fifth of its energy, and this one's width is 0.44 eV. The lowest zero that is sharp, or has little loss, is the plasmon at 15.30 eV. By axis, the lowest plasmons are: none under 8 eV (a zero at 1.55 eV is too damped) across c and 6.90 eV (a zero at 1.47 eV is too damped) along c.", "Up to 8 eV, the mean ε₂ of the transitions between bands has local peaks of 16 at 0.8 eV and 12 at 4.6 eV. For light polarised across c, the ε₂ of the transitions between bands first reaches 1 at 0.32 eV. A clear window, in which it stays under 1 just above the plasmon, is looked for only where the plasmon lies under 5 eV.", "At 633 nm, depending on the polarisation, it reflects 19% across c and 13% along c, a contrast of 7 points by the unrounded values.", "Between 0.5 and 5 eV, a small sphere of it in water absorbs with its most prominent peak at 1.37 eV, where its cross-section for each volume is 34 μm² per μm³ and ε is −2.9 + 3.9i for the polarisation that absorbs most. The sphere's plasmon needs ε₁ near −3.5 and a small ε₂.", "From 5.35 eV to 6.90 eV, ε₁ is negative for one polarisation and positive for another, and that is the widest of several such stretches. But to count as hyperbolic it has to be larger in size than ε₂ in both, and no such range is 0.05 eV wide. Within that stretch it comes nearest at 6.64 eV, where ε is 2.0 + 5.7i across c and −1.2 + 4.4i along c."]}, "run_times": {"this_property": ["r²SCAN single point with independent-particle optics (8 atoms, 1,024 k-points, 61 bands, k·p interpolation between the k-points): 48 s on 4 vCPUs (Intel Xeon)."]}}